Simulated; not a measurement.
{"material": "amorphous SiO₂/largely crystalline HfO₂ with an oxide layer of 75% Ta and 25% Zr", "family": "dipole layers between amorphous silica and largely crystalline hafnia", "design": {"dopant": "Zr", "codopant": "Ta", "share": 75}, "added_cations_1e14_per_cm2": {"Ta": 5.44, "Zr": 1.81}, "method": "Learned potentials made this structure. NEP89 quenched the two films, and PET-MAD relaxed them, and then, with every mass set to 25 u, melted the middle of the stack at 5000 K, held it at 3200 K for 4.5 ps, cooled it to 1400 K in 9 ps and then to 100 K, and relaxed it. r²SCAN at 500 eV (PAW, Γ point, dipole correction) then relaxed it for up to 12 steps, towards 0.12 eV/Å. Atoms tagged 0 stayed where the potentials put them, and those tagged 2 moved as one body. The undoped stacks' and crystalline oxides' values were calculated beforehand in the DFT code, with the same PAW files. A threshold shift is the vacuum step of a blank, which is the same stack with a layer of HfO₂, less this stack's.", "check_against_measurements": "This method missed its check: for six elements, differences between mean shifts were 0.32 V off, where 0.25 was allowed and predicting no change gives 0.44. That supports a large change's direction, and not its size. The other quantities are unchecked. No measured shift was compared for Zr.", "limits": "There is no silicon channel, gate metal or fixed charge, and the layer was put at the interface by hand. The potentials have no explicit long-range electrostatics. PET-MAD's energies favour large dipoles more than r²SCAN's do, so it probably exaggerates differences between layers. The slab's free faces can set its gap. The melt's height is fixed by an assumed volume for each oxide, which the added thickness mostly repeats.", "note": "This is one small glass. Its step scatters from glass to glass by 0.6 to 1.2 V, depending on the layer, so only the mean of many is a prediction. A state's shares are as the DFT code divides it among the atoms, and another division would give other shares.", "zero_of_the_shifts": "The blank only adds HfO₂ to HfO₂, which should shift nothing, yet its vacuum step lies 0.26 ± 0.05 V from that of the stack with no layer, for an unknown cause. So the zero of these shifts is unsure by about that much, and those from the blank were mostly more negative than the measured ones. This layer's mean shift is negative from the blank and positive from the stack with no layer, so the calculation doesn't show which way it moves a threshold.", "threshold_shift_of_all_cells_V": {"mean": -0.092, "standard_error": 0.071, "cells": 126, "mean_from_the_stack_with_no_layer": 0.18}, "r2SCAN": {"vacuum_step_hafnia_less_silica_eV": -1.139, "slab_gap_eV": 4.087, "highest_filled_state_shares": {"Si": 0.0, "O": 0.95, "Hf": 0.04, "Ta": 0.0, "Zr": 0.0}, "lowest_empty_state_shares": {"Si": 0.0, "O": 0.35, "Hf": 0.07, "Ta": 0.49, "Zr": 0.09}, "threshold_shift_V": -0.726, "largest_force_left_eV_per_angstrom": 0.09, "dopants": {"Ta": {"effective_coordination_number": 4.84, "oxygen_bond_angstrom": 1.929, "share_of_its_oxygens_on_Si": 0.23, "share_of_its_oxygens_on_Hf": 0.5}, "Zr": {"effective_coordination_number": 4.21, "oxygen_bond_angstrom": 2.006, "share_of_its_oxygens_on_Si": 0.25, "share_of_its_oxygens_on_Hf": 0.25}}, "Si_O_Si_bridges": 43, "oxygens_on_one_Si": 10, "O_O_bonds": 0}, "structure_from_the_learned_potentials": {"cell_angstrom": [10.5, 10.5, 30.0], "elements": "Si O O O O Si O Si O O O O O O O O Si O O O O Si Si O Si Si Si Si O O O O O O O O O Si O O O Si Si O O O Si O Si Si Si Si O O Si O O O O O O O Si Si O O Si Si O Si O O O O O O O Hf O O O O O O Hf Hf Hf Hf Hf Hf Hf O O Hf Hf Hf Hf Hf Hf Hf Hf Hf Hf O O O O O Hf O O O Hf O O Hf O O O O O O O O O O O O O Hf O O Hf O O O O O Hf O O O O O O O Ta O O Zr O Ta O O O O O O O Ta Ta Zr Ta O O O O Ta O O O", "tags": "000001100110010111111111100010001000000110111110011101001001010011111110221112121112121112222121111112212212211121221112221222122211222211122112111111111111111111111111111", "positions_angstrom": [[9.438, 1.567, 7.541], [3.667, 6.087, 7.7], [10.252, 8.343, 5.92], [7.912, 2.169, 7.694], [0.241, 3.894, 8.822], [10.007, 9.158, 11.946], [4.636, 10.122, 14.867], [0.986, 3.529, 7.449], [6.335, 0.138, 7.455], [7.338, 6.056, 11.686], [3.533, 9.212, 11.898], [3.45, 8.221, 9.224], [4.907, 9.695, 5.564], [0.356, 2.075, 11.422], [9.073, 8.654, 8.42], [2.338, 3.789, 11.948], [2.043, 5.418, 11.933], [8.28, 1.944, 10.514], [9.334, 4.432, 11.011], [3.29, 6.426, 11.686], [5.494, 7.717, 12.106], [6.369, 7.075, 10.91], [6.46, 2.875, 13.408], [1.093, 5.631, 10.643], [10.293, 5.054, 9.877], [6.342, 1.71, 7.811], [2.511, 9.424, 8.634], [1.383, 8.343, 6.124], [1.511, 5.773, 13.416], [2.467, 2.821, 7.571], [5.47, 8.047, 7.504], [5.261, 2.635, 6.994], [7.78, 3.722, 12.951], [9.355, 0.16, 6.76], [1.267, 4.969, 6.775], [10.402, 2.577, 6.685], [9.43, 6.233, 9.16], [3.481, 10.419, 5.975], [10.253, 1.352, 8.935], [2.022, 10.252, 9.961], [5.41, 6.549, 9.696], [2.72, 5.62, 6.454], [2.283, 10.124, 11.562], [6.702, 3.878, 10.596], [5.898, 1.719, 9.395], [5.856, 3.496, 17.259], [1.577, 2.451, 12.389], [7.583, 8.795, 6.175], [6.082, 9.27, 6.64], [6.711, 2.258, 10.676], [3.919, 7.723, 12.447], [8.965, 7.697, 9.684], [2.229, 6.995, 5.69], [1.033, 9.517, 12.375], [9.071, 9.065, 6.831], [2.196, 9.582, 5.405], [1.259, 2.481, 14.004], [1.453, 8.596, 7.73], [3.56, 4.339, 5.787], [7.455, 8.037, 10.188], [3.37, 10.364, 7.616], [10.0, 7.928, 10.909], [4.518, 7.212, 8.513], [3.714, 2.834, 6.474], [5.461, 8.19, 17.126], [8.335, 2.112, 17.267], [7.489, 0.736, 17.286], [7.828, 4.548, 11.574], [2.58, 1.085, 12.368], [9.744, 1.344, 10.479], [6.234, 1.776, 12.167], [3.457, 1.497, 5.544], [0.235, 9.792, 22.568], [3.739, 2.018, 22.776], [9.028, 3.416, 21.007], [8.164, 5.274, 17.679], [3.569, 2.355, 15.543], [7.238, 0.546, 24.157], [5.29, 3.391, 20.894], [7.234, 9.792, 22.57], [1.618, 10.461, 15.8], [8.739, 5.814, 20.301], [2.002, 3.348, 20.874], [5.486, 6.952, 24.588], [7.174, 4.489, 20.537], [3.737, 0.544, 24.156], [9.085, 2.054, 19.385], [7.397, 9.752, 20.419], [2.004, 7.385, 19.248], [1.986, 8.383, 23.053], [8.987, 3.136, 23.072], [8.984, 4.51, 24.542], [1.987, 1.696, 24.592], [8.892, 6.93, 18.542], [5.486, 8.382, 23.052], [0.235, 9.99, 20.462], [0.688, 8.942, 16.678], [5.229, 2.207, 18.845], [5.263, 7.561, 19.092], [3.736, 4.802, 20.39], [3.787, 10.197, 20.442], [7.235, 5.802, 24.167], [3.736, 5.803, 24.167], [5.624, 0.606, 20.196], [8.985, 6.951, 24.588], [5.485, 9.757, 24.52], [5.709, 5.832, 20.175], [1.984, 4.51, 24.541], [5.487, 3.134, 23.073], [3.628, 8.801, 19.052], [1.971, 5.897, 20.713], [3.449, 1.061, 18.824], [0.236, 5.802, 24.166], [3.514, 3.482, 18.873], [3.734, 4.542, 22.588], [0.237, 0.546, 24.156], [0.494, 8.859, 18.705], [5.878, 0.775, 17.402], [6.728, 2.475, 14.96], [0.235, 4.544, 22.586], [5.486, 4.511, 24.541], [7.236, 4.544, 22.586], [1.881, 8.626, 20.92], [0.236, 2.021, 22.777], [8.989, 9.755, 24.521], [1.985, 6.952, 24.586], [1.971, 0.749, 20.722], [3.736, 7.266, 22.771], [0.235, 7.265, 22.769], [8.986, 8.381, 23.053], [0.284, 6.279, 18.888], [7.185, 2.87, 19.365], [1.988, 3.135, 23.073], [8.987, 1.694, 24.594], [7.236, 7.265, 22.77], [7.238, 2.02, 22.778], [1.377, 2.564, 17.166], [5.071, 3.716, 13.48], [0.142, 4.897, 20.479], [5.489, 1.695, 24.595], [1.987, 9.757, 24.521], [7.29, 8.084, 19.076], [9.104, 8.644, 20.885], [3.731, 9.791, 22.568], [6.628, 5.069, 15.385], [0.323, 0.966, 18.944], [2.147, 6.63, 15.075], [3.672, 6.26, 18.887], [9.497, 10.381, 11.056], [4.811, 3.993, 15.444], [9.118, 8.91, 13.241], [6.044, 9.272, 15.787], [0.51, 7.909, 14.908], [9.417, 3.573, 15.617], [7.715, 10.22, 16.045], [8.1, 0.14, 18.673], [0.174, 3.436, 19.134], [2.109, 7.613, 16.889], [1.093, 5.182, 15.954], [7.623, 3.939, 16.4], [0.738, 3.415, 15.7], [3.004, 0.765, 14.71], [1.88, 2.183, 19.262], [6.965, 8.052, 14.769], [5.483, 8.652, 20.877], [9.035, 6.056, 14.19], [3.601, 5.542, 15.565], [8.942, 7.683, 14.722], [3.385, 7.681, 13.98], [9.268, 7.939, 16.721], [9.008, 0.684, 20.856]]}, "structure_after_r2SCAN": {"cell_angstrom": [10.5, 10.5, 30.0], "elements": "Si O O O O Si O Si O O O O O O O O Si O O O O Si Si O Si Si Si Si O O O O O O O O O Si O O O Si Si O O O Si O Si Si Si Si O O Si O O O O O O O Si Si O O Si Si O Si O O O O O O O Hf O O O O O O Hf Hf Hf Hf Hf Hf Hf O O Hf Hf Hf Hf Hf Hf Hf Hf Hf Hf O O O O O Hf O O O Hf O O Hf O O O O O O O O O O O O O Hf O O Hf O O O O O Hf O O O O O O O Ta O O Zr O Ta O O O O O O O Ta Ta Zr Ta O O O O Ta O O O", "tags": "000001100110010111111111100010001000000110111110011101001001010011111110221112121112121112222121111112212212211121221112221222122211222211122112111111111111111111111111111", "positions_angstrom": [[9.438, 1.567, 7.541], [3.667, 6.087, 7.7], [10.252, 8.343, 5.92], [7.912, 2.169, 7.694], [0.241, 3.894, 8.822], [9.962, 9.137, 11.968], [4.552, 9.979, 14.673], [0.986, 3.529, 7.449], [6.335, 0.138, 7.455], [7.297, 6.021, 11.712], [3.456, 9.138, 11.846], [3.45, 8.221, 9.224], [4.907, 9.695, 5.564], [0.337, 2.039, 11.38], [9.073, 8.654, 8.42], [2.353, 3.711, 11.883], [2.065, 5.339, 11.869], [8.271, 1.944, 10.469], [9.339, 4.442, 11.011], [3.322, 6.337, 11.635], [5.466, 7.726, 12.054], [6.37, 7.05, 10.903], [6.477, 2.816, 13.356], [1.118, 5.606, 10.595], [10.291, 5.05, 9.868], [6.342, 1.71, 7.811], [2.511, 9.424, 8.634], [1.383, 8.343, 6.124], [1.492, 5.662, 13.338], [2.467, 2.821, 7.571], [5.47, 8.047, 7.504], [5.261, 2.635, 6.994], [7.819, 3.636, 12.921], [9.355, 0.16, 6.76], [1.267, 4.969, 6.775], [10.402, 2.577, 6.685], [9.43, 6.233, 9.16], [3.481, 10.419, 5.975], [10.253, 1.352, 8.935], [1.97, 10.234, 9.945], [5.425, 6.536, 9.673], [2.72, 5.62, 6.454], [2.234, 10.086, 11.54], [6.71, 3.87, 10.591], [5.882, 1.72, 9.379], [5.715, 3.227, 17.173], [1.558, 2.399, 12.338], [7.583, 8.795, 6.175], [6.082, 9.27, 6.64], [6.705, 2.252, 10.65], [3.894, 7.663, 12.388], [8.982, 7.695, 9.682], [2.229, 6.995, 5.69], [0.983, 9.541, 12.392], [9.071, 9.065, 6.831], [2.196, 9.582, 5.405], [1.145, 2.394, 13.924], [1.453, 8.596, 7.73], [3.56, 4.339, 5.787], [7.478, 8.004, 10.209], [3.37, 10.364, 7.616], [10.036, 7.943, 10.886], [4.518, 7.212, 8.513], [3.714, 2.834, 6.474], [5.323, 7.968, 16.899], [8.333, 1.8, 17.027], [7.486, 0.431, 17.003], [7.836, 4.527, 11.585], [2.567, 1.039, 12.329], [9.714, 1.308, 10.467], [6.226, 1.73, 12.121], [3.457, 1.497, 5.544], [0.154, 9.422, 22.276], [3.658, 1.648, 22.484], [8.963, 3.07, 20.702], [7.897, 4.937, 18.068], [3.546, 2.249, 15.34], [7.157, 0.175, 23.864], [5.228, 3.024, 20.563], [7.152, 9.421, 22.277], [1.562, 10.22, 15.703], [8.81, 5.572, 20.316], [1.906, 2.981, 20.605], [5.404, 6.582, 24.295], [7.201, 4.246, 20.136], [3.656, 0.174, 23.863], [9.028, 1.673, 19.132], [7.238, 9.456, 20.14], [1.932, 6.976, 18.993], [1.905, 8.013, 22.76], [8.906, 2.766, 22.78], [8.903, 4.14, 24.249], [1.906, 1.325, 24.3], [8.992, 6.929, 18.73], [5.405, 8.012, 22.76], [0.174, 9.656, 20.204], [0.542, 8.721, 16.53], [5.149, 1.874, 18.646], [5.171, 7.205, 18.814], [3.698, 4.451, 20.127], [3.691, 9.811, 20.175], [7.154, 5.432, 23.874], [3.654, 5.432, 23.874], [5.562, 0.231, 19.939], [8.904, 6.581, 24.295], [5.404, 9.386, 24.227], [5.609, 5.503, 19.98], [1.903, 4.14, 24.249], [5.406, 2.764, 22.781], [3.53, 8.419, 18.806], [1.938, 5.533, 20.474], [3.408, 0.68, 18.57], [0.154, 5.431, 23.873], [3.41, 3.112, 18.626], [3.653, 4.172, 22.295], [0.156, 0.175, 23.863], [0.23, 8.37, 18.558], [5.865, 0.433, 17.095], [6.653, 2.384, 14.899], [0.154, 4.173, 22.293], [5.405, 4.14, 24.248], [7.155, 4.174, 22.294], [1.807, 8.283, 20.635], [0.155, 1.65, 22.484], [8.908, 9.385, 24.228], [1.904, 6.581, 24.293], [1.889, 0.397, 20.453], [3.655, 6.896, 22.478], [0.154, 6.895, 22.476], [8.905, 8.011, 22.76], [0.239, 5.831, 18.639], [7.141, 2.478, 19.118], [1.907, 2.764, 22.78], [8.906, 1.324, 24.302], [7.155, 6.895, 22.477], [7.157, 1.65, 22.485], [1.37, 2.234, 16.945], [5.148, 3.759, 13.389], [0.113, 4.503, 20.221], [5.408, 1.325, 24.302], [1.906, 9.387, 24.228], [7.144, 7.803, 18.851], [9.028, 8.234, 20.507], [3.65, 9.42, 22.275], [6.669, 4.967, 15.542], [0.265, 0.53, 18.624], [2.153, 6.484, 14.984], [3.602, 5.876, 18.597], [9.428, 10.368, 11.092], [4.811, 3.866, 15.338], [9.071, 8.802, 13.235], [5.929, 9.097, 15.615], [0.43, 7.713, 14.823], [9.351, 3.632, 15.765], [7.732, 9.916, 15.776], [8.026, -0.193, 18.41], [0.112, 3.022, 18.867], [2.005, 7.425, 16.78], [1.233, 4.95, 15.876], [7.552, 3.78, 16.569], [0.646, 3.26, 15.632], [2.923, 0.606, 14.637], [1.822, 1.821, 18.993], [6.832, 7.84, 14.6], [5.362, 8.304, 20.607], [8.978, 5.91, 14.012], [3.671, 5.481, 15.43], [8.791, 7.49, 14.651], [3.338, 7.604, 13.91], [9.151, 7.594, 16.636], [8.942, 0.294, 20.604]]}, "run_times": ["melt and quench of 2 cells with the learned potential PET-MAD, 64 runs (171 atoms): 2,105 to 7,622 s each on 4 vCPUs (AMD EPYC, Intel Xeon).", "r²SCAN relaxation, 127 runs (171 atoms): 131 to 678 s each on 16 vCPUs (AMD EPYC, Intel Xeon).", "HSE06 single point, 4 runs (171 atoms): 549 to 724 s each on 16 vCPUs (AMD EPYC)."]}